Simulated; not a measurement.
{"formula": "CeNiSnH", "space_group": "Pnma", "property": "orbital make-up of the electronic states", "method": {"name": "r²SCAN, with Löwdin's projections of the states", "program": "our DFT code", "known_error": "In our tests on 61 crystals, our DFT code and VASP agreed within 0.05 eV on a centre and 1 point on a share nine times in ten, but another choice of orbitals often changes a share by 10 to 60% of itself, and typically moves a centre by 0.1 eV, or by 0.3 for an early metal's d and 0.7 for a metal's p."}, "notes": ["Our DFT code projects the states on free atoms' orbitals, made orthogonal by Löwdin's method, and our own script averages over energy, so counts and shares are approximate.", "A shell's centre is the mean energy of the middle 80% of its filled states, over all its element's atoms, and its marks are the means around their 10% and 90% points. Its count includes its share of the bonds, so a formally empty shell has one too.", "Energies are from the Fermi level, and states are counted down to −12 eV, or −17 for Ce 5d, Sn 5s and Sn 5p. A shell may have gaps between its marks, so its centre is a mean and needn't be a level. Weight in a distant band can pull a mark far out, and the centre too.", "Densities of states are of both spins, and are converged to about 5%, except beside narrow peaks and in dips. Those at the Fermi level are averaged over about 0.1 eV, so beside a steep edge they take in its tail.", "The rest of the states lies in shells that aren't named, such as most elements' outer s, or in no orbital, as between the atoms. Most metals' empty p shells aren't projected on, so their neighbours' counts and shares take in part of that weight.", "The d shell of Ce is wide enough to take in part of the neighbours' states, so its weight in the filled states and at the Fermi level can be too high.", "These states are calculated without spin–orbit coupling, which would split Ce 4f and Sn 5p.", "The remaining notes are on the crystal's structure and ground state.", "A measured crystal that otherwise matches it is reported with a distortion to a lower symmetry, which the calculated one lacks.", "r²SCAN leaves the 4f electron of trivalent Ce at the Fermi level, which can make an insulator a metal. A partly filled 4f shell has several states in r²SCAN, and a calculation can end in one that is up to 0.1 eV per atom above the lowest.", "r²SCAN can give a metal moments that are too large, or that the real one lacks, and can choose the wrong order."], "structure": {"cell": {"a": 7.226, "b": 4.414, "c": 8.444}, "sites": [["Ce", "4c", 0.0111, 0.25, 0.192], ["Ni", "4c", 0.281, 0.25, 0.9013], ["Sn", "4c", 0.16, 0.25, 0.5687], ["H", "4c", 0.0639, 0.25, 0.9207]], "relaxed_in": "r²SCAN", "starting_structure": "a measured one, of the deuterated compound, from the Crystallography Open Database"}, "values": {"filled_shells": {"Ce 5d": {"electrons_per_atom": 2.3, "centre_eV": -3.04, "lower_mark_eV": -7.0, "upper_mark_eV": -0.7}, "Ce 4f": {"electrons_per_atom": 1.2, "centre_eV": -0.42, "lower_mark_eV": -2.0, "upper_mark_eV": -0.1}, "Ni 3d": {"electrons_per_atom": 8.8, "centre_eV": -2.09, "lower_mark_eV": -3.2, "upper_mark_eV": -1.2}, "Sn 5s": {"electrons_per_atom": 1.4, "centre_eV": -7.65, "lower_mark_eV": -9.1, "upper_mark_eV": -4.4}, "Sn 5p": {"electrons_per_atom": 2.8, "centre_eV": -2.58, "lower_mark_eV": -5.1, "upper_mark_eV": -0.8}, "H 1s": {"electrons_per_atom": 1.1, "centre_eV": -5.58, "lower_mark_eV": -6.7, "upper_mark_eV": -2.2}}, "states_at_the_fermi_level_per_eV_per_atom": 0.53, "mean_states_per_eV_per_atom_in_ranges_from_the_fermi_level": {"−1.5 to 0 eV": 0.7, "−0.3 to 0 eV": 0.87, "0 to 0.3 eV": 0.76, "0 to 1.5 eV": 1.45}, "shares_at_the_fermi_level_percent": {"Ce 4f": 34, "Ce 5d": 25, "Ni 3d": 21, "Sn 5p": 14, "Sn 5s": 1, "H 1s": 1, "the rest": 4}, "states_at_the_fermi_level_per_eV_per_atom_of_its_element": {"Ce 5d": 0.54, "Ce 4f": 0.72, "Ni 3d": 0.44, "Sn 5s": 0.023, "Sn 5p": 0.29, "H 1s": 0.022}}, "ground_state": {"method": "r²SCAN", "program": "our DFT code", "energy_above_hull_meV_per_atom": 2, "magnetic_order": "antiferromagnetic"}, "notes_on_the_results": {"notes": ["Within 1.5 eV of the Fermi level the density of states, per eV and atom and averaged over about 0.1 eV, is highest (4.34) at the upper end of that range. Within 1.5 eV of the Fermi level it is lowest (0.36) at −0.50 eV.", "The remaining notes are on the crystal's structure and ground state.", "The crystal's relaxation began in space group Pna2_1 with 16 atoms in the primitive cell, and ended within 0.03 Å of the higher symmetry of space group Pnma."]}, "run_times": {"this_property": ["Our DFT code, r²SCAN single point with density of states (16 atoms, 200 k-points, 1,080-point k-mesh for the density of states, spin-polarised): 5.4 min on 16 vCPUs (AMD EPYC)."]}}